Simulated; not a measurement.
{"formula": "La2MoSiO8", "space_group": "P2_1/c", "property": "electric field gradients and quadrupole couplings", "method": {"name": "r²SCAN", "program": "dft", "known_error": "In our tests on 74 crystals, 83 quadrupole couplings of various elements lay typically 10% from the measured ones, and within 25% four times in five, though small ones can be far off."}, "notes": ["The gradients are for atoms at rest. Vzz is the tensor's principal value of largest size. A coupling is the size of eQVzz/h, for the isotope's tabulated quadrupole moment Q (Stone, IAEA, INDC(NDS)-0833, 2021). A site's number counts its element's sites in the structure's order.", "The remaining notes are on the crystal's structure and ground state.", "In a wide-gap oxide of Ti, V, Nb, Ta, Mo or W, the gap in r²SCAN is typically 0 to 15% below the measured edge of absorption, by our tests."], "caution": "Some of these results are doubtful; see the notes after them.", "values": {"sites": {"La1": {"Vzz_1e21_V_per_m2": -9.59, "asymmetry": 0.17, "Vzz_axis": "at 71° to its shortest bond (to O)", "isotope": "139La", "quadrupole_coupling_size_MHz": 47.8, "highest_NQR_line_MHz": 10.2}, "La2": {"Vzz_1e21_V_per_m2": -11.6, "asymmetry": 0.6, "Vzz_axis": "at 31° to its shortest bond (to O)", "isotope": "139La", "quadrupole_coupling_size_MHz": 57.8, "highest_NQR_line_MHz": 11.9}, "Mo": {"Vzz_1e21_V_per_m2": 7.41, "asymmetry": 0.5, "isotope": "95Mo", "quadrupole_coupling_size_MHz": 3.94, "highest_NQR_line_MHz": 1.13}, "Si": {"Vzz_1e21_V_per_m2": 1.57, "asymmetry": 0.18}, "O1": {"Vzz_1e21_V_per_m2": 4.73, "asymmetry": 0.14, "isotope": "17O", "quadrupole_coupling_size_MHz": 2.93, "highest_NQR_line_MHz": 0.875}, "O2": {"Vzz_1e21_V_per_m2": 4.58, "asymmetry": 0.09, "isotope": "17O", "quadrupole_coupling_size_MHz": 2.83, "highest_NQR_line_MHz": 0.848}, "O3": {"Vzz_1e21_V_per_m2": 5.03, "asymmetry": 0.36, "isotope": "17O", "quadrupole_coupling_size_MHz": 3.11, "highest_NQR_line_MHz": 0.912}, "O4": {"Vzz_1e21_V_per_m2": 4.27, "asymmetry": 0.42, "isotope": "17O", "quadrupole_coupling_size_MHz": 2.64, "highest_NQR_line_MHz": 0.767}, "O5": {"Vzz_1e21_V_per_m2": 3.07, "asymmetry": 0.48, "isotope": "17O", "quadrupole_coupling_size_MHz": 1.9, "highest_NQR_line_MHz": 0.548}, "O6": {"Vzz_1e21_V_per_m2": 3.04, "asymmetry": 0.5, "isotope": "17O", "quadrupole_coupling_size_MHz": 1.88, "highest_NQR_line_MHz": 0.54}, "O7": {"Vzz_1e21_V_per_m2": 2.52, "asymmetry": 0.69, "isotope": "17O", "quadrupole_coupling_size_MHz": 1.56, "highest_NQR_line_MHz": 0.435}, "O8": {"Vzz_1e21_V_per_m2": 2.9, "asymmetry": 0.84, "isotope": "17O", "quadrupole_coupling_size_MHz": 1.79, "highest_NQR_line_MHz": 0.488}}}, "structure": {"cell": {"a": 10.349, "b": 11.941, "c": 5.195, "beta": 90.8}, "sites": [["La", "4e", 0.099, 0.1284, 0.0058], ["La", "4e", 0.3361, 0.625, 0.5069], ["Mo", "4e", 0.3787, 0.1296, 0.5006], ["Si", "4e", 0.1268, 0.6165, 0.0102], ["O", "4e", 0.0017, 0.6869, 0.9024], ["O", "4e", 0.0858, 0.5557, 0.2797], ["O", "4e", 0.181, 0.5334, 0.7848], ["O", "4e", 0.2509, 0.6951, 0.0953], ["O", "4e", 0.2577, 0.211, 0.3416], ["O", "4e", 0.3082, 0.0576, 0.7604], ["O", "4e", 0.4513, 0.0439, 0.2629], ["O", "4e", 0.4967, 0.7114, 0.8539]], "relaxed_in": "r²SCAN", "starting_structure": "a calculated one from the Open Quantum Materials Database"}, "ground_state": {"method": "r²SCAN", "program": "dft", "energy_above_hull_meV_per_atom": 0, "magnetic_order": "none"}, "notes_on_the_results": {"notes": ["Where the asymmetry is near 1, Vzz's sign and axis say little."]}, "run_times": {"this_property": ["r²SCAN single point with electric field gradients (48 atoms, 72 k-points): 25 s on 16 vCPUs (AMD EPYC)."]}}